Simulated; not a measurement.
{"formula": "HfB2", "space_group": "P6/mmm", "property": "dilute substitutional solute", "of": {"solute": "Ta", "on_the_site_of": "Hf"}, "method": {"name": "r²SCAN supercell, relaxed in a fixed cell and corrected for its strain", "program": "dft", "known_error": "In pure non-magnetic metals, plain r²SCAN missed 22 measured heats of solution by 0.13 eV on average and up to 0.5, 32 changes of volume by 0.6 Å³ and up to 3.8, with transition metals' the worst, and 18 bindings with a vacancy by 0.07 eV and up to 0.2, and all three heats at saturation were 0.3 to 0.7 eV too high; no compound was checked."}, "notes": ["One atom of Ta took the place of one of Hf in a supercell of 81 atoms that repeats every 9.4 Å, and the atoms were relaxed in the fixed cell.", "The values leave out spin–orbit coupling."], "structure": {"cell": {"a": 3.136, "c": 3.479}, "sites": [["Hf", "1a", 0, 0, 0], ["B", "2d", "1/3", "2/3", 0.5]], "relaxed_in": "r²SCAN", "starting_structure": "a measured one from the Crystallography Open Database"}, "values": {"replaces": "Hf", "heat_of_solution_from_its_element_eV": -2.19, "chemical_potential_of_the_replaced_atom_for_that_heat_from_its_element_eV": -3.21, "heat_of_solution_at_saturation_eV": 0.04, "change_of_volume_Å3_per_solute_atom": -2.7}, "ground_state": {"method": "r²SCAN", "program": "dft", "energy_above_hull_meV_per_atom": 0, "magnetic_order": "none"}, "notes_on_the_results": {"notes": ["Its heat of solution on Hf is −2.19 eV, counted from bcc Ta (space group Im-3m), so dissolving it gives off heat. That is for the growth of the host that favours the solute most, with a chemical potential, counted from the element at 0 K, of −3.21 eV for Hf, in equilibrium with elemental B. At saturation the heat on Hf is 0.04 eV, with chemical potentials, counted from the elements at 0 K, of −1.32 eV for Ta and −2.29 eV for Hf, in equilibrium with solid Ta₅B₁₂ from our own calculations and solid Ta₃B₄ from the Materials Project. That heat depends on how stable solid Ta₅B₁₂ really is, for which only a predicted structure was used. The higher the heat at saturation, the less dissolves there. The other elements' sites weren't calculated, and may be cheaper.", "Relaxing moves the nearest atoms: 12 B by 0.01 Å inwards. The Ta stays on the site, and as nearest neighbours has 12 B at 2.50 Å. By the cell's stress and the host's bulk modulus, each atom of Ta would shrink the crystal by 2.7 Å³, or 28% of a mean atom's volume. The Ta has next to no moment.", "No site between the atoms was calculated. The cell was relaxed again after the Ta had been pushed 0.3 Å off its place, so that no symmetry could hold it. That gained no more than 0.02 eV. A lower form may still have been missed. Zero-point motion and the entropy of vibrations are left out."]}, "run_times": {"this_property": ["Choice of a supercell: 2 s on 16 vCPUs (Intel Xeon).", "r²SCAN single point (3 atoms, 18×18×18 k-mesh): 6 s on 4 vCPUs (Intel Xeon 6975P-C).", "r²SCAN single point, 2 runs (3 atoms, 18×18×18 k-mesh): 10 s each on 4 vCPUs (AMD EPYC).", "r²SCAN single point, 2 runs (81 atoms): 28 s (3×3×3 k-mesh, spin-polarised) and 59 s (6×6×6 k-mesh) on 16 vCPUs (AMD EPYC).", "r²SCAN relaxation in a fixed cell, 3 runs (81 atoms, 3×3×3 k-mesh): from 20 s (4 steps) to 91 s (5 steps) on 16 vCPUs (AMD EPYC), summing to 2.3 min.", "Together these used 62 vCPU-minutes.", "Its runs, timed or not, include those on the perfect crystal, but not any shared ones behind its elements' energies and its competing phases."]}}